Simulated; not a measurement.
{"formula": "Bi6TeO12", "space_group": "R-3", "property": "point defect", "of": {"defect": "F on O's site", "site": ["O", "18f", 0.039, 0.2019, 0.3902]}, "method": {"name": "HSE06 supercell at one k-point, with the atoms held where r²SCAN+rVV10 left them after a search in PBEsol, and corrected for its size", "program": "VASP 6.6.1, with our DFT code for the band gap and the permittivities, and pydefect 0.10.1 for the correction", "known_error": "Twenty donors' levels were 0.13 eV from measured ones on average, but the eight deeper than 0.1 eV were 0.3 off and the worst 1.2."}, "notes": ["Charges from +1 to −1 were calculated, in a supercell of 76 atoms whose images lie 10.4 Å apart. There, at one mean-value k-point, away from Γ, VASP relaxed twelve defect structures with PBEsol, and then, with r²SCAN+rVV10, the best at each charge that the defect held. A relaxation stops, often at its first step in the second functional, once it is predicted to gain under 4 meV more in the first or 8 meV in the second, and that gain is counted. One that runs out of steps may have up to 50 meV left. The size correction (after Kumagai and Oba) uses a static permittivity of 21 to 40 by axis. Of two sites it is on the one that is lowest at a charge of +1, by 0.22 eV in PBEsol. Its other charges were started only there, and on another site its levels may differ.", "Only the nearest neighbours are listed, so longer bonds may be left out.", "In such a compound of Bi, HSE06's gap may be too wide as well as too narrow, and the levels' depths err with it.", "The remaining notes are on the crystal's structure and ground state.", "Without spin–orbit coupling, a wide gap in r²SCAN+rVV10 of an oxide of Bi is typically within about 10% of the measured edge of absorption.", "With spin–orbit coupling a gap in r²SCAN+rVV10 is usually too narrow, so it needn't be nearer the real one than the gap without."], "structure": {"cell": {"a": 10.41, "c": 9.317}, "sites": [["Bi", "18f", 0.0465, 0.2393, 0.6558], ["Te", "3a", 0, 0, 0], ["O", "18f", 0.0428, 0.172, 0.8845], ["O", "18f", 0.039, 0.2019, 0.3902]], "relaxed_in": "r²SCAN+rVV10", "starting_structure": "a calculated one from the Open Quantum Materials Database"}, "values": {"host_band_gap_eV": 3.52, "stable_charges": [1, -1], "transition_levels": [{"charges": "+1/-1", "above_valence_band_eV": 2.34, "below_conduction_band_eV": 1.19}]}, "ground_state": {"method": "r²SCAN+rVV10", "program": "our DFT code", "energy_above_hull_meV_per_atom": 17, "magnetic_order": "none"}, "notes_on_the_results": {"notes": ["VASP then ran HSE06 on four of the defect's structures and on the perfect cell, with the atoms held. Those are the states that were stable in r²SCAN or might become so, and the hybrid hasn't tested any other charge. The valence-band top is the perfect cell's highest level, moved by r²SCAN's step from its k-point to the true top, and the gap of 3.5 eV is HSE06's by our DFT code. These values leave out spin–orbit coupling, which narrows the ground state's gap by 0.23 eV.", "As the Fermi level rises through the gap, the defect's charge goes from +1 to −1. (+1/−1) lies 2.34 eV above the valence-band top and 1.19 eV below the conduction-band bottom. It takes more than one electron at once (negative U), and there the charge 0 lies 0.65 eV higher.", "Counting from the valence-band top, the study from r²SCAN+rVV10's energies, in the same gap, has (+1/−1) at 2.30 eV.", "At a charge of +1, it has 4 Bi at 2.34 to 2.72 Å and 3 O at 2.78 to 2.85 Å, where O had 4 Bi at 2.17 to 2.67 Å and 3 O at 2.81 to 2.90 Å. At a charge of −1, it has 4 Bi at 2.33 to 2.69 Å and 2 O at 2.81 Å, where O had 4 Bi at 2.17 to 2.67 Å and 2 O at 2.81 Å."]}, "run_times": {"this_property": ["Our DFT code, r²SCAN single point (19 atoms, 54 k-points): 9 s on 4 vCPUs (AMD EPYC).", "Our DFT code, r²SCAN single point (19 atoms, 144 k-points): 9 s on 16 vCPUs (AMD EPYC).", "Our DFT code, r²SCAN single point with band energies, 3 runs (19 atoms, 54 k-points): from 9 s (bands at 48 k-points) to 12 s (bands at 68 k-points) on 16 vCPUs (AMD EPYC), summing to 30 s.", "Our DFT code, r²SCAN single point with band energies (19 atoms, 80 k-points, bands at 4 k-points): 12 s on 4 vCPUs (AMD EPYC).", "Our DFT code, HSE06 single point with band energies (19 atoms, 54 k-points, bands at 3 k-points): 1.8 min on 16 vCPUs (AMD EPYC).", "Our DFT code, r²SCAN DFPT Γ-point phonons, permittivity and Born charges with their ground state (19 atoms, 54 k-points, further k-points of its own for the field's response): 49 s on 16 vCPUs (AMD EPYC).", "pydefect, finite-size charge corrections, 20 runs: 2 to 4 s each on 4 vCPUs, summing to 45 s.", "Its runs, timed or not, include those on the perfect crystal, and the semilocal search for the defect's structures."]}}